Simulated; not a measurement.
{"material": "amorphous Zr₄₂Al₃₀Hf₂₈ oxynitride with 10% N", "nominal_atomic_percent": {"Al": 10.86, "Hf": 10.14, "N": 6.38, "O": 57.41, "Zr": 15.21}, "how_its_cells_were_made": "The learned potential PET-MAD-S 1.6 cooled 6 melts of about 99 atoms (starting temperature 3900 to 4500 K) at 87 to 99 K/ps, with its pressure corrected to DFT's, to 45% of their starting temperature, and then to 300 K in a few ps. VASP, in r²SCAN+rVV10 without spin, then relaxed each glass's atoms and volume at 0 K. Springs kept the hot anions from pairing. So fast a quench leaves more disorder than a real glass has, and the composition may really crystallise or unmix.", "cell": "Number 1 of 6. One cell's values scatter about the glass's.", "atoms_in_the_cell": {"Al": 10, "Hf": 10, "N": 6, "O": 56, "Zr": 15}, "structure": {"method": "A learned potential's quench, last relaxed in r²SCAN+rVV10 by our DFT code.", "cubic_cell_side_angstrom": 10.529, "positions_angstrom": {"Al": [[8.16, 9.49, 9.44], [4.57, 1.49, 0.67], [10.06, 1.81, 3.81], [0.93, 3.62, 9.84], [3.19, 5.71, 6.74], [0.4, 0.38, 10.09], [0.7, 6.59, 10.24], [2.78, 0.78, 8.28], [4.04, 3.43, 9.02], [6.97, 2.36, 9.08]], "Hf": [[2.07, 3.99, 4.53], [9.79, 4.98, 2.4], [5.44, 9.87, 2.94], [4.51, 2.35, 6.27], [2.6, 4.68, 1.54], [5.35, 5.36, 4.32], [7.15, 2.58, 4.15], [5.35, 9.71, 9.5], [9.92, 2.52, 6.83], [4.3, 6.55, 9.36]], "N": [[9.33, 10.16, 0.06], [3.52, 10.52, 2.4], [8.0, 2.33, 7.5], [6.82, 8.36, 9.97], [5.33, 5.73, 0.48], [1.78, 8.94, 5.7]], "O": [[8.06, 5.6, 1.36], [3.15, 2.03, 4.71], [0.69, 5.26, 9.02], [0.5, 4.74, 0.78], [7.72, 2.29, 0.34], [2.69, 3.74, 10.25], [0.36, 7.71, 8.74], [7.34, 4.18, 9.34], [3.82, 8.5, 9.95], [3.13, 2.42, 7.86], [4.45, 9.42, 4.6], [6.59, 1.07, 2.99], [5.81, 6.23, 8.03], [1.29, 10.47, 8.63], [6.95, 0.43, 8.9], [3.52, 0.22, 6.74], [1.64, 8.33, 2.84], [3.68, 4.9, 3.25], [1.51, 5.63, 5.94], [7.32, 9.03, 5.56], [8.42, 6.3, 8.1], [8.56, 9.16, 7.8], [9.81, 8.67, 3.81], [1.36, 10.04, 0.84], [4.85, 8.24, 1.88], [5.32, 2.76, 10.23], [6.11, 1.27, 5.61], [3.05, 7.26, 7.72], [6.3, 3.94, 2.87], [1.44, 3.25, 2.65], [9.41, 6.2, 3.91], [3.78, 0.66, 9.78], [3.66, 2.57, 1.69], [0.43, 2.75, 8.4], [10.0, 7.57, 6.13], [7.13, 6.34, 5.74], [10.26, 7.39, 1.01], [0.8, 1.96, 0.23], [9.42, 0.68, 2.51], [7.46, 8.95, 2.4], [1.03, 0.72, 3.56], [8.7, 1.54, 4.99], [3.7, 4.23, 5.8], [0.48, 2.84, 5.07], [5.77, 0.17, 0.83], [1.2, 5.57, 3.26], [5.54, 3.12, 7.88], [9.03, 3.27, 3.14], [6.22, 3.86, 5.47], [9.25, 4.45, 6.55], [5.44, 8.99, 7.6], [9.95, 0.4, 6.74], [3.59, 5.0, 8.34], [2.43, 6.57, 0.46], [4.22, 6.7, 5.49], [6.41, 6.74, 3.31]], "Zr": [[7.99, 7.68, 4.26], [1.98, 1.45, 1.86], [7.27, 4.56, 7.36], [3.81, 8.53, 6.39], [7.89, 0.63, 1.31], [2.66, 0.03, 4.54], [0.27, 9.15, 7.25], [0.76, 7.3, 4.44], [7.78, 0.42, 6.63], [7.1, 7.65, 7.32], [2.95, 8.67, 1.33], [6.66, 4.18, 0.79], [6.63, 7.22, 1.21], [10.27, 9.15, 1.93], [10.28, 5.97, 7.42]]}}, "density": {"method": "The volume that VASP's r²SCAN+rVV10 gave after the learned potential's quench.", "known_error": "It was 4% from the measured density (root mean square) in 45 oxide glasses and dense films.", "g_per_cm3": 6.26}, "thermal_conductivity": {"method": "Calculated by the harmonic theory of Allen and Feldman, in r²SCAN+rVV10 without spin, by our plane-wave PAW DFT code. That relaxed the cell's atoms again at its volume, to 0.003 eV/Å, and found its force constants by perturbation theory, at 500 eV and Γ. They were interpolated to 4×4×4 wavevectors, with the long-ranged forces of the Born charges. A mode's diffusivity sums its couplings to the others by the heat flux, and we gave that sum's delta function a Gaussian's standard deviation of 1.3 meV, which is four spacings of the lower half of the modes. The modes have Bose–Einstein statistics, and the structure is frozen at every temperature. Anharmonicity, the long free paths of sound waves, any electrons' heat and a film's interfaces are left out.", "known_error": "It usually reads low, and it failed its check on films. For about 55 bulk oxide glasses at room temperature, it gave a median 0.8 of the measured value, and 0.65 to 1.1 for eight in ten. About a quarter of those were measured as diffusivities, which we multiplied by our own heat capacities. For 19 oxide and nitride films the median was 0.8 too, but that range was 0.5 to 1.6, and it predicted the changes between one laboratory's films no better than assuming none. In–Zn and In–Ga–Zn oxides read 0.45 to 0.75, and no oxide of Hf or Zr could be checked. Other temperatures are nearly unchecked, and the cold values can be much lower still, as Si₃N₄'s was at 100 K.", "at_300_k_w_per_m_k": 0.957, "along_x_y_and_z_at_300_k_w_per_m_k": [0.882, 1.02, 0.973], "by_temperature_w_per_m_k": {"100 K": 0.425, "150 K": 0.621, "200 K": 0.77, "250 K": 0.879, "300 K": 0.957, "400 K": 1.06, "500 K": 1.11, "600 K": 1.15}}, "dielectric_response": {"method": "Perturbation theory in r²SCAN+rVV10 by our DFT code, on a shifted 2×2×2 mesh, with the ions' part from the harmonic modes at Γ. One soft mode can dominate that part in a cell.", "known_error": "These weren't themselves checked against measurements. In 356 oxide cells both constants were a median 2% above those of a method in VASP, whose static constant erred by about 25% against measured oxides. That one was 1.6 to 1.8 times too high for five of nine films with much La or Zr, and only 0.4 to 0.6 of the four highest measured constants, those of Nb₂O₅, SrTa₂O₆, LaLuO₃ and a bismuth borate.", "electronic_dielectric_constant": 4.47, "static_dielectric_constant": 21.0, "mean_born_charges_e": {"Al": 3.05, "Hf": 4.94, "N": -3.01, "O": -2.44, "Zr": 4.99}}, "run_times": ["r²SCAN+rVV10 relaxation, perturbation theory with a field and Allen–Feldman sums in our DFT code (97 atoms): 549 s on 16 vCPUs (AMD EPYC)."]}